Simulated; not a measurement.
{"formula": "V3O5F", "space_group": "P-1", "property": "magnetic ground state among collinear orders", "method": {"name": "r²SCAN+U (U = 1 eV on V)", "program": "dft", "known_error": "On oxides and halides with a U in our tests, it told rightly whether a magnet has a net moment or is an antiferromagnet in 158 of 184, missed measured ordered moments by 0.3 μB on average, and gave an order to 10 of 11 that really have none. Its competing phases and elements may have used any of our builds. Put on one zero, their energies agreed within 0.13 meV per atom in nine of ten, but about one magnetic run in fifty ended in another state."}, "notes": ["The moments are spins alone, and a site's is that within a sphere whose radius is about 0.4 of its atom's shortest bond.", "A label such as V1 counts that element's sites, in the structure's order.", "The crystal's structure is within 0.1 Å of space group C2/m.", "In our tests on oxides, the gap in r²SCAN with a U missed measured ones by 0.5 eV on average, and was about as often too wide as too narrow.", "With a U, an order of the d orbitals can distort a crystal far more than it really does."], "caution": "Some of these results are doubtful; see the notes after them.", "structure": {"cell": {"a": 4.52, "b": 4.526, "c": 9.046, "alpha": 90.06, "beta": 90.36, "gamma": 92.91}, "sites": [["V", "1a", 0, 0, 0], ["V", "1h", 0.5, 0.5, 0.5], ["V", "2i", 0.0058, 0.9988, 0.6546], ["V", "2i", 0.4586, 0.5416, 0.8357], ["O", "2i", 0.194, 0.802, 0.8321], ["O", "2i", 0.1945, 0.807, 0.5009], ["O", "2i", 0.2912, 0.2935, 0.6771], ["O", "2i", 0.3008, 0.3004, 0.3262], ["O", "2i", 0.3056, 0.3065, 0], ["F", "2i", 0.2051, 0.8013, 0.1659]], "relaxed_in": "r²SCAN+U (U = 1 eV on V)", "starting_structure": "a calculated one from the Materials Project"}, "values": {"magnetic_order": "ferromagnetic", "kind_of_order_is_decided_in_this_method": true, "net_moment_μB_per_formula_unit": 4.0, "magnetisation_T": 0.5, "site_moments_μB": {"V1": 1.43, "V2": 1.49, "V3": 0.92, "V4": 0.85, "O5": -0.05, "O1": -0.08, "O2": -0.03, "O4": -0.07, "O3": -0.08}, "list_of_orders": [{"order": "parallel spins", "energy_meV_per_magnetic_atom": 0}, {"order": "spins opposed in none of the V3–V3 pairs at 2.80 Å, none of the V2–V4 pairs at 3.05 Å, none of the V1–V3 pairs at 3.12 Å, half of the V1–V4 pairs at 3.36 Å, none of the V3–V4 pairs at 3.51 Å, half of the V2–V3 pairs at 3.55 Å and none of the V3–V4 pairs at 3.55 Å", "energy_meV_per_magnetic_atom": 14.0}, {"order": "spins opposed in none of the V3–V3 pairs at 2.80 Å, all of the V2–V4 pairs at 3.05 Å, all of the V1–V3 pairs at 3.12 Å, none of the V1–V4 pairs at 3.36 Å, all of the V3–V4 pairs at 3.51 Å, none of the V2–V3 pairs at 3.55 Å and all of the V3–V4 pairs at 3.55 Å", "energy_meV_per_magnetic_atom": 18.6}, {"order": "spins opposed in all of the V3–V3 pairs at 2.80 Å, none of the V2–V4 pairs at 3.05 Å, none of the V1–V3 pairs at 3.12 Å, none of the V1–V4 pairs at 3.36 Å, none of the V3–V4 pairs at 3.51 Å, none of the V2–V3 pairs at 3.55 Å and all of the V3–V4 pairs at 3.55 Å", "energy_meV_per_magnetic_atom": 21}]}, "ground_state": {"method": "r²SCAN+U", "program": "dft", "energy_above_hull_meV_per_atom": 0}, "notes_on_the_results": {"notes": ["By their coarse meshes of k-points, the list's energies can be several meV off.", "The crystal's relaxation began in space group C2/m with 18 atoms in the primitive cell, and didn't keep that symmetry.", "This is the lowest state found from 35 collinear starts. The list's distances and energies, per V, are from rougher runs with fewer k-points, on the structure relaxed from parallel spins. With the two compared states relaxed and with the full k-points, the best other state of short period (spins opposed in none of the V3–V3 pairs at 2.80 Å, all of V2–V4 at 3.05 Å, all of V1–V3 at 3.12 Å, none of V1–V4 at 3.36 Å, all of V3–V4 at 3.51 Å, none of V2–V3 at 3.55 Å and all of V3–V4 at 3.55 Å) lies 16.5 meV per V higher. An order that turns over less often, as with two layers up and two down, or unevenly, as with one spin in four, lies closer to parallel spins, at +13.4 meV per V with the full k-points, but isn't counted as the best other state. The gap depends on the magnetic order: on the k-points of the final runs in r²SCAN+U, an order with opposed spins at +16.5 meV per V has a gap about 0.3 eV wider than the given order's. The list leaves out further states, from +22 up.", "The electrons with a U may settle in several states, and this is the lowest that a search found in this cell. The orbitals with a U have less symmetry than the starting structure, and the atoms were free to follow. A run that starts from free atoms' orbitals, with high parallel spins, ends instead in another insulating state. That lies 2 meV per atom above the lowest state that a search of the orbitals finds, with both on a starting guess that a learned potential had relaxed and DFT hadn't."]}}